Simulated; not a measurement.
{"series": "Guests making the same hops into vacancies of amorphous Ru₄₆W₂₈N₂₆, in which only the guest changes", "guest": "Nb", "host": "amorphous Ru₄₆W₂₈N₂₆", "what": "One Nb atom on a site of Ru or W, hopping into a vacancy of that site's element beside it. A real glass needn't diffuse by vacancies, which can close up, above all when it's warm.", "method": "Plane-wave PAW DFT in our DFT code, in neutral cells at the host's own lattice, with a Gaussian smearing of 0.1 eV and no vibrational terms. r²SCAN relaxed the atoms to about 0.025 eV/Å, and ran climbing-image elastic bands to 0.06, at the one k-point (¼, ¼, ¼) and without the program's default test that a top has only one unstable direction. Its energies are single points with a search for lower electronic states, on a shifted 2×2×2 mesh, with a smooth cutoff centred on 510 eV, and are extrapolated to no smearing. PBEsol and RPBE have the same structures, scaled to the host's volume in that functional, with no relaxation or search of their own, so a very low barrier can come out negative. They start from r²SCAN's state, or for a foreign guest from V to Ni afresh, with a moment on it.", "search": "The learned potential PET-MAD-S 1.6 tried 24 random vacancies, each with up to three of its nearest like atoms. 22 stayed open at both ends of a hop with a barrier, and each took its easiest such hop. r²SCAN ran 12 of them for the host's own atom, and these are among those that it confirmed. So they aren't a fair sample of all its sites, and probably favour that atom over a guest. A guest starts from that atom's band. The potential also relaxed three bowed paths for it, and r²SCAN ran the lowest that went another way, if that was about as low. Other neighbours' hops, and the vacancy's way back round the guest, weren't tried.", "definitions": "The substitution energy is that of exchanging a host atom for the guest, with both elements as reservoirs. It and the binding count from any lower state to which the host relaxed once its atom was put back (host_settled_by_eV). A vacancy's formation energy is against its own element too. The binding is positive where the guest makes the vacancy cheaper to form. The barrier is the path's top over its start. The activation over the host's own atom is the guest's barrier, less that atom's on the same hop and less the binding. An element's reference is its crystal, relaxed in each functional: body-centred cubic Nb; hexagonal close-packed Ru; body-centred cubic W. A rate is (kT/h) exp(−barrier/kT), with that prefactor assumed, for a guest that is already at the start. It ignores the hop back, and so is no rate of diffusion. Neighbours lie within 0.45 Å of the sum of the two covalent radii. Charges and volumes are Bader's, and are null where the program warned of unstable basins at or beside the guest, and for Be, whose charges proved erratic. Moments are Hirshfeld's, and in a host that is otherwise no magnet a small one on the cell alone may be an artefact. atoms_near lists those within 3.6 Å of the guest, by their x, y and z from it in Å. band is at the one k-point, and gives each image's distance of the guest from its start in Å, and its energy in eV. Of the other bands, an unfinished one was usually stopped as too high, so its top is no saddle, and one to no well ends under 0.05 eV below its top. band's_warnings are the program's own codes. estimated_change_at_a_relaxed_volume_eV comes from the pressures and the bulk modulus, and isn't included in any value.", "lab_check": "This sort of host hasn't been checked. In metallic glasses, changes between guests in the main method's mean activation over the host's own atom missed those in measured activation energies of diffusion by 105% of their size.", "known_errors": "Sites differ, and one guest's barriers in one host scatter by a median 60% of their mean. A missed path leaves a barrier too high. Twice as many bowed paths from another seed moved 48 barriers by a mean of 0.000 eV (0.0% of their mean size). Going from the one k-point to the mesh moved 1309 barriers of voids and vacancies by a mean of 0.05 eV (5% of their mean size), and a 3×3×3 mesh then moved 16 voids' barriers by a mean of 0.02 eV (1% of their mean size). VASP's r²SCAN, on the same structures, differed from 23 barriers by a mean of 0.005 eV (0.5% of their mean size). The test of a top's order left 13 voids' barriers unchanged, 12 of them in metallic glasses. Three more, in trial cells of nitrides, gave no comparison, as the repeat found a lower start. No larger cell was tried.", "the_host": {"cells": "3 periodic cells with no surface, chosen from four or five for a low energy and no strong Bragg peak, though so small a cell can be partly ordered or demixed. Learned potentials quenched them from the melt (NEP89, under 1 GPa, at about 9 and 30 K/ps; PET-MAD-S 1.6 at about 200 K/ps), with springs to keep hot anions from pairing. The learned PET-MAD-S 1.6 annealed each briefly and kept whichever of 400 or more local disturbances, swaps of unlike atoms among them, lowered it, and r²SCAN relaxed it to about zero stress. Such a glass can still settle further, and a deposited film can be more porous, less pure or crystalline.", "atoms_in_a_cell": {"N": 28, "Ru": 50, "W": 30}, "in_r²SCAN_without_spin": {"density_g_cm3": 13.04, "one_cell's_rough_bulk_modulus_GPa": 260, "states_at_the_Fermi_level_per_eV_and_atom": 0.58, "mean_Bader_charges_e": {"N": -1.32, "Ru": -0.07, "W": 1.34}}}, "over_the_hops": {"on_Ru_sites": {"substitution_energy_eV": {"count": 2, "mean": {"r²SCAN": -1.31, "PBEsol": -1.24, "RPBE": -1.23}, "r²SCAN's_range": [-1.79, -0.82], "r²SCAN's_standard_error": 0.48, "methods'_agreement_beyond_0.05_eV": {"on_each_member's_sign": {"agree": 2, "disagree": 0}, "on_each_pair's_order": {"agree": 1, "disagree": 0}}}, "binding_to_the_vacancy_eV": {"count": 1, "mean": {"r²SCAN": 0.29, "PBEsol": 0.35, "RPBE": 0.23}, "methods'_agreement_beyond_0.05_eV": {"on_each_member's_sign": {"agree": 1, "disagree": 0}}}, "barrier_eV": {"count": 2, "mean": {"r²SCAN": 0.6, "PBEsol": 0.53, "RPBE": 0.59}, "r²SCAN's_range": [0.27, 0.94], "r²SCAN's_standard_error": 0.33, "methods'_agreement_beyond_0.05_eV": {"on_each_member's_sign": {"agree": 2, "disagree": 0}, "on_each_pair's_order": {"agree": 1, "disagree": 0}}}, "activation_over_the_host's_own_atom_eV": {"count": 1, "mean": {"r²SCAN": -1.19, "PBEsol": -1.24, "RPBE": -1.14}, "methods'_agreement_beyond_0.05_eV": {"on_each_member's_sign": {"agree": 1, "disagree": 0}}}}, "on_W_sites": {"substitution_energy_eV": {"count": 2, "mean": {"r²SCAN": -1.29, "PBEsol": -1.14, "RPBE": -1.16}, "r²SCAN's_range": [-1.49, -1.1], "r²SCAN's_standard_error": 0.19, "methods'_agreement_beyond_0.05_eV": {"on_each_member's_sign": {"agree": 2, "disagree": 0}, "on_each_pair's_order": {"agree": 1, "disagree": 0}}}, "binding_to_the_vacancy_eV": {"count": 2, "mean": {"r²SCAN": -0.17, "PBEsol": -0.18, "RPBE": -0.16}, "r²SCAN's_range": [-0.19, -0.15], "r²SCAN's_standard_error": 0.02, "methods'_agreement_beyond_0.05_eV": {"on_each_member's_sign": {"agree": 2, "disagree": 0}, "on_each_pair's_order": {"agree": 0, "disagree": 0, "too_close_to_tell": 1}}}, "barrier_eV": {"count": 2, "mean": {"r²SCAN": 0.91, "PBEsol": 0.91, "RPBE": 0.95}, "r²SCAN's_range": [0.75, 1.06], "r²SCAN's_standard_error": 0.16, "methods'_agreement_beyond_0.05_eV": {"on_each_member's_sign": {"agree": 2, "disagree": 0}, "on_each_pair's_order": {"agree": 1, "disagree": 0}}}, "activation_over_the_host's_own_atom_eV": {"count": 2, "mean": {"r²SCAN": -0.22, "PBEsol": -0.2, "RPBE": -0.2}, "r²SCAN's_range": [-0.26, -0.19], "r²SCAN's_standard_error": 0.04, "methods'_agreement_beyond_0.05_eV": {"on_each_member's_sign": {"agree": 2, "disagree": 0}, "on_each_pair's_order": {"agree": 1, "disagree": 0}}}}}, "hops": [{"hop": 1, "cell": 1, "between_sites_of": "W", "barrier_eV": {"r²SCAN": 0.75, "PBEsol": 0.66, "RPBE": 0.85}, "end_over_start_eV": {"r²SCAN": -0.06, "PBEsol": -0.2, "RPBE": 0.33}, "substitution_energy_eV": {"r²SCAN": -1.1, "PBEsol": -0.94, "RPBE": -0.97}, "binding_to_the_vacancy_eV": {"r²SCAN": -0.15, "PBEsol": -0.1, "RPBE": -0.13}, "activation_over_the_host's_own_atom_eV": {"r²SCAN": -0.26, "PBEsol": -0.25, "RPBE": -0.24}, "barrier_of_the_host's_own_atom_eV": {"r²SCAN": 1.16, "PBEsol": 1.02, "RPBE": 1.23}, "vacancy's_formation_energy_with_no_guest_eV": {"PBEsol": 1.94, "RPBE": 1.07}, "log10_of_the_hop's_rate_per_s": {"100 °C": {"r²SCAN": 2.8, "PBEsol": 3.9, "RPBE": 1.4, "spread": 2.5}, "400 °C": {"r²SCAN": 7.5, "PBEsol": 8.2, "RPBE": 6.8, "spread": 1.4}}, "in_r²SCAN": {"with_no_vacancy": {"distance_from_the_site_Å": 0.1, "neighbours": {"N": {"count": 2, "shortest_Å": 2.02, "mean_Å": 2.05}, "Ru": {"count": 9, "shortest_Å": 2.68, "mean_Å": 2.98}, "W": {"count": 4, "shortest_Å": 2.86, "mean_Å": 3.25}}, "charge_e": 1.62, "volume_Å³": 12.4, "moment_μB": 0.0}, "at_the_start": {"neighbours": {"N": {"count": 2, "shortest_Å": 1.96, "mean_Å": 1.99}, "Ru": {"count": 7, "shortest_Å": 2.65, "mean_Å": 2.91}, "W": {"count": 3, "shortest_Å": 2.8, "mean_Å": 3.05}}, "charge_e": 1.61, "volume_Å³": 13.1, "moment_μB": 0.0}, "at_the_top": {"neighbours": {"N": {"count": 3, "shortest_Å": 1.96, "mean_Å": 2.16}, "Ru": {"count": 6, "shortest_Å": 2.73, "mean_Å": 3.04}, "W": {"count": 3, "shortest_Å": 2.83, "mean_Å": 2.94}}, "charge_e": 1.7, "volume_Å³": 12.9, "moment_μB": 0.0}, "moving_most_across_the_top": "the guest", "at_the_end": {"neighbours": {"N": {"count": 5, "shortest_Å": 1.94, "mean_Å": 2.16}, "Ru": {"count": 2, "shortest_Å": 2.84, "mean_Å": 2.94}, "W": {"count": 5, "shortest_Å": 2.76, "mean_Å": 3.15}}, "charge_e": 1.95, "volume_Å³": 12.5, "moment_μB": 0.0}, "jump_Å": 2.58, "neighbours_left_behind": 7, "other_atoms_that_moved_over_1_Å": [], "band": [[0.0, 0.0], [0.2, 0.31], [0.6, 0.69], [1.2, 0.57], [1.5, 0.48], [1.7, 0.28], [2.0, 0.17], [2.5, 0.04], [2.5, 0.0], [2.6, -0.1]], "moved_with_spin": false, "rise_in_the_cell's_pressure_from_start_to_top_GPa": -0.81, "estimated_change_at_a_relaxed_volume_eV": {"barrier": -0.01}}}, {"hop": 2, "cell": 1, "between_sites_of": "W", "barrier_eV": {"r²SCAN": 1.06, "PBEsol": 1.16, "RPBE": 1.05}, "end_over_start_eV": {"r²SCAN": -0.57, "PBEsol": -0.42, "RPBE": -0.35}, "substitution_energy_eV": {"r²SCAN": -1.49, "PBEsol": -1.33, "RPBE": -1.34}, "binding_to_the_vacancy_eV": {"r²SCAN": -0.19, "PBEsol": -0.26, "RPBE": -0.19}, "activation_over_the_host's_own_atom_eV": {"r²SCAN": -0.19, "PBEsol": -0.14, "RPBE": -0.16}, "barrier_of_the_host's_own_atom_eV": {"r²SCAN": 1.44, "RPBE": 1.39}, "log10_of_the_hop's_rate_per_s": {"100 °C": {"r²SCAN": -1.4, "PBEsol": -2.8, "RPBE": -1.2, "spread": 1.6}, "400 °C": {"r²SCAN": 5.2, "PBEsol": 4.4, "RPBE": 5.3, "spread": 0.9}}, "in_r²SCAN": {"with_no_vacancy": {"distance_from_the_site_Å": 0.0, "neighbours": {"N": {"count": 3, "shortest_Å": 2.08, "mean_Å": 2.14}, "Ru": {"count": 8, "shortest_Å": 2.67, "mean_Å": 2.93}, "W": {"count": 4, "shortest_Å": 2.95, "mean_Å": 3.02}}, "charge_e": 1.71, "volume_Å³": 11.4, "moment_μB": 0.0}, "at_the_start": {"neighbours": {"N": {"count": 3, "shortest_Å": 1.96, "mean_Å": 2.03}, "Ru": {"count": 8, "shortest_Å": 2.73, "mean_Å": 3.01}, "W": {"count": 3, "shortest_Å": 3.04, "mean_Å": 3.11}}, "charge_e": 1.91, "volume_Å³": 11.5, "moment_μB": 0.0, "atoms_near": "N 1.22 -1.43 -0.54; N -1.14 0.10 -1.71; N 1.06 1.45 -1.03; Ru -0.18 2.72 0.01; Ru 2.22 1.51 0.58; Ru -1.27 0.29 2.64; Ru -2.39 -1.42 -0.98; Ru -1.79 -1.93 1.50; W 2.33 -1.68 0.98; W -2.31 1.67 -1.08; Ru 1.37 -0.13 2.76; Ru 0.23 -3.20 -0.21; W 0.47 2.15 2.40; N -1.03 -2.73 -1.73; Ru -3.29 0.19 0.92"}, "at_the_top": {"neighbours": {"N": {"count": 3, "shortest_Å": 1.88, "mean_Å": 1.94}, "Ru": {"count": 6, "shortest_Å": 2.84, "mean_Å": 3.11}, "W": {"count": 3, "shortest_Å": 3.22, "mean_Å": 3.24}}, "charge_e": 1.97, "volume_Å³": 13.2, "moment_μB": 0.0, "atoms_near": "N 1.07 -1.51 0.33; N 0.97 1.68 -0.26; N -1.76 0.25 -0.90; Ru 1.85 1.51 1.54; Ru -0.41 2.74 0.87; N -1.28 -2.60 -0.81; Ru -2.70 -1.36 -0.05; W -2.64 1.84 -0.12; W 2.01 -1.59 1.97; W -1.77 -0.50 -2.70; Ru 0.01 -3.19 0.71; Ru 0.09 -2.39 -2.24; N 2.34 0.16 -2.39; Ru -0.48 1.74 -2.85"}, "moving_most_across_the_top": "the guest", "at_the_end": {"neighbours": {"N": {"count": 4, "shortest_Å": 2.0, "mean_Å": 2.07}, "Ru": {"count": 5, "shortest_Å": 2.59, "mean_Å": 3.0}, "W": {"count": 4, "shortest_Å": 3.09, "mean_Å": 3.37}}, "charge_e": 2.08, "volume_Å³": 11.1, "moment_μB": 0.0}, "jump_Å": 2.41, "neighbours_left_behind": 9, "other_atoms_that_moved_over_1_Å": [], "band": [[0.0, 0.0], [0.3, 0.28], [0.9, 1.1], [1.5, 0.47], [1.9, -0.42], [2.0, -0.61], [2.2, -0.53], [2.3, -0.56], [2.0, -0.61], [2.2, -0.53], [2.4, -0.64]], "moved_with_spin": false, "rise_in_the_cell's_pressure_from_start_to_top_GPa": 0.61, "estimated_change_at_a_relaxed_volume_eV": {"barrier": 0.0}}}, {"hop": 3, "cell": 2, "between_sites_of": "Ru", "barrier_eV": {"r²SCAN": 0.27, "PBEsol": 0.23, "RPBE": 0.35}, "substitution_energy_eV": {"r²SCAN": -0.82, "PBEsol": -0.74, "RPBE": -0.79}, "binding_to_the_vacancy_eV": {"r²SCAN": 0.29, "PBEsol": 0.35, "RPBE": 0.23}, "activation_over_the_host's_own_atom_eV": {"r²SCAN": -1.19, "PBEsol": -1.24, "RPBE": -1.14}, "barrier_of_the_host's_own_atom_eV": {"r²SCAN": 1.18, "PBEsol": 1.12, "RPBE": 1.26}, "vacancy's_formation_energy_with_no_guest_eV": {"r²SCAN": 0.17, "PBEsol": 0.48, "RPBE": 0.08}, "log10_of_the_hop's_rate_per_s": {"100 °C": {"r²SCAN": 9.2, "PBEsol": 9.7, "RPBE": 8.1, "spread": 1.6}, "400 °C": {"r²SCAN": 11.1, "PBEsol": 11.4, "RPBE": 10.5, "spread": 0.9}}, "in_r²SCAN": {"with_no_vacancy": {"distance_from_the_site_Å": 0.2, "neighbours": {"N": {"count": 1, "shortest_Å": 2.03, "mean_Å": 2.03}, "Ru": {"count": 9, "shortest_Å": 2.56, "mean_Å": 2.91}, "W": {"count": 4, "shortest_Å": 2.84, "mean_Å": 3.07}}, "charge_e": 1.39, "volume_Å³": 12.2, "moment_μB": 0.0}, "at_the_start": {"neighbours": {"N": {"count": 1, "shortest_Å": 1.98, "mean_Å": 1.98}, "Ru": {"count": 8, "shortest_Å": 2.59, "mean_Å": 2.92}, "W": {"count": 5, "shortest_Å": 2.8, "mean_Å": 3.21}}, "charge_e": 1.42, "volume_Å³": 13.5, "moment_μB": 0.0}, "at_the_top": {"neighbours": {"N": {"count": 1, "shortest_Å": 1.97, "mean_Å": 1.97}, "Ru": {"count": 5, "shortest_Å": 2.5, "mean_Å": 2.74}, "W": {"count": 6, "shortest_Å": 3.1, "mean_Å": 3.37}}, "charge_e": 1.48, "volume_Å³": 14.2, "moment_μB": 0.0}, "moving_most_across_the_top": "the guest", "jump_Å": 1.53, "neighbours_left_behind": 5, "other_atoms_that_moved_over_1_Å": [], "band": [[0.0, 0.0], [0.3, 0.18], [0.8], [1.3, 0.21], [1.6, 0.0], [1.6, 0.04], [1.5, 0.16]], "band's_warnings": ["neb_end_point"], "moved_with_spin": false, "rise_in_the_cell's_pressure_from_start_to_top_GPa": -0.61, "estimated_change_at_a_relaxed_volume_eV": {"barrier": -0.01}}}, {"hop": 4, "cell": 3, "between_sites_of": "Ru", "no_binding": "Beside the vacancy the guest led to an arrangement that is lower for the host's own atom too, and that gain would count as binding.", "barrier_eV": {"r²SCAN": 0.94, "PBEsol": 0.83, "RPBE": 0.82}, "end_over_start_eV": {"r²SCAN": -0.97, "PBEsol": -0.66, "RPBE": -0.99}, "substitution_energy_eV": {"r²SCAN": -1.79, "RPBE": -1.68}, "barrier_of_the_host's_own_atom_eV": {"r²SCAN": 0.61, "PBEsol": 0.64, "RPBE": 0.46}, "log10_of_the_hop's_rate_per_s": {"100 °C": {"r²SCAN": 0.3, "PBEsol": 1.7, "RPBE": 1.9, "spread": 1.6}, "400 °C": {"r²SCAN": 6.1, "PBEsol": 6.9, "RPBE": 7.0, "spread": 0.9}}, "in_r²SCAN": {"with_no_vacancy": {"distance_from_the_site_Å": 0.2, "neighbours": {"N": {"count": 2, "shortest_Å": 2.04, "mean_Å": 2.17}, "Ru": {"count": 6, "shortest_Å": 2.56, "mean_Å": 2.79}, "W": {"count": 5, "shortest_Å": 2.82, "mean_Å": 3.05}}, "charge_e": 1.47, "volume_Å³": 12.0, "moment_μB": 0.0}, "at_the_start": {"neighbours": {"N": {"count": 2, "shortest_Å": 2.06, "mean_Å": 2.13}, "Ru": {"count": 6, "shortest_Å": 2.52, "mean_Å": 2.99}, "W": {"count": 5, "shortest_Å": 2.76, "mean_Å": 3.04}}, "charge_e": 1.45, "volume_Å³": 13.2, "moment_μB": 0.0}, "at_the_top": {"neighbours": {"N": {"count": 1, "shortest_Å": 2.2, "mean_Å": 2.2}, "Ru": {"count": 6, "shortest_Å": 2.42, "mean_Å": 3.01}, "W": {"count": 5, "shortest_Å": 2.73, "mean_Å": 3.03}}, "charge_e": 1.29, "volume_Å³": 14.3, "moment_μB": 0.0, "atoms_near": "N -1.79 -1.25 -0.23; Ru -0.41 2.19 -0.95; W -0.91 -2.18 1.37; Ru 2.17 1.71 -0.11; N -0.38 -0.78 -2.72; W 2.62 -0.53 1.12; N 1.09 -1.96 1.86; W -2.17 -0.07 -1.95; Ru -2.65 -0.34 1.42; Ru 2.51 -0.53 -1.69; W 1.51 -2.86 0.03; Ru 0.45 2.97 1.37; W -2.23 2.21 1.27; Ru 0.81 -0.65 3.30"}, "moving_most_across_the_top": "the guest", "at_the_end": {"neighbours": {"N": {"count": 1, "shortest_Å": 2.14, "mean_Å": 2.14}, "Ru": {"count": 6, "shortest_Å": 2.54, "mean_Å": 2.73}, "W": {"count": 6, "shortest_Å": 2.89, "mean_Å": 3.14}}, "charge_e": 1.36, "volume_Å³": 13.1, "moment_μB": 0.0}, "jump_Å": 2.16, "neighbours_left_behind": 7, "other_atoms_that_moved_over_1_Å": ["N 1.1"], "band": [[0.0, 0.0], [0.8, 0.93], [1.6, 0.53], [1.9, -0.03], [2.1, -0.27], [2.1, -0.6], [2.2, -0.87]], "moved_with_spin": false, "rise_in_the_cell's_pressure_from_start_to_top_GPa": -0.33, "estimated_change_at_a_relaxed_volume_eV": {"barrier": 0.0}}, "notes_on_the_results": {"doubts": ["At the end, a host atom lies over 1 Å from its place in the hop of the host's own atom."]}}], "run_times": ["r²SCAN relaxations and elastic bands in our DFT code, for a hop into a vacancy, 3 runs (107 atoms): 35 to 79 s each on one H200.", "searches for lower electronic states, and single points in r²SCAN, PBEsol and RPBE, in our DFT code, 6 runs (107 to 108 atoms): 39 to 167 s each on one H200.", "a search for paths on the learned potential PET-MAD-S 1.6, 4 runs (107 atoms): 509 to 769 s each on 4 vCPUs (AMD EPYC).", "r²SCAN relaxations and elastic bands in our DFT code, for a hop into a vacancy, 5 runs (107 atoms): 30 to 61 s each on one H100.", "searches for lower electronic states, and single points in r²SCAN, PBEsol and RPBE, in our DFT code, 9 runs (107 to 108 atoms): 39 to 132 s each on one H100.", "r²SCAN relaxations in our DFT code, of a guest on the host's site, 4 runs (108 atoms): 215 to 251 s each on 8 vCPUs (AMD EPYC 9755, Intel Xeon 6975P-C).", "r²SCAN relaxation of an element's crystal in our DFT code, 3 runs (1 to 2 atoms): 9 to 12 s each on 8 vCPUs (AMD EPYC).", "PBEsol relaxation of an element's crystal in our DFT code, 3 runs (1 to 2 atoms): 7 to 9 s each on 8 vCPUs (AMD EPYC).", "RPBE relaxation of an element's crystal in our DFT code, 3 runs (1 to 2 atoms): 6 to 8 s each on 8 vCPUs (AMD EPYC)."]}